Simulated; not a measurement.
{"material": "amorphous Ag₁₀Se₉₀", "nominal_atomic_percent": {"Ag": 10.0, "Se": 90.0}, "how_its_cells_were_made": "The learned potential PET-MAD-S 1.6 cooled 6 melts of about 100 atoms (starting temperature 700 to 800 K) at 5.1 to 6 K/ps, under 1 GPa and with its pressure corrected to DFT's, to 45% of their starting temperature, and then to 300 K in a few ps. VASP, in r²SCAN+rVV10 without spin, then relaxed each glass's atoms and volume at 0 K. The melts were cooled under a load, which was chosen to bring six trial glasses near their measured densities. So fast a quench leaves more disorder than a real glass has, and the composition may really crystallise or unmix.", "cell": "Number 2 of 6. One cell's values scatter about the glass's.", "atoms_in_the_cell": {"Ag": 10, "Se": 90}, "structure": {"method": "A learned potential's quench, last relaxed in r²SCAN+rVV10 by our DFT code.", "cubic_cell_side_angstrom": 14.129, "positions_angstrom": {"Ag": [[13.96, 1.15, 5.92], [4.9, 13.62, 2.22], [3.57, 2.98, 13.72], [14.02, 2.2, 0.69], [13.55, 7.26, 11.99], [8.08, 2.71, 12.78], [6.85, 0.61, 8.22], [0.39, 12.87, 7.98], [0.21, 14.12, 2.54], [13.5, 10.55, 9.61]], "Se": [[10.15, 8.1, 6.13], [10.47, 13.54, 3.53], [1.87, 10.89, 9.2], [13.89, 6.62, 4.08], [13.88, 3.26, 7.38], [9.14, 5.99, 11.41], [11.48, 5.26, 8.55], [6.44, 4.72, 3.94], [4.97, 10.47, 3.56], [12.13, 9.68, 3.26], [1.73, 10.74, 12.69], [3.5, 11.46, 2.01], [4.7, 7.79, 6.95], [8.08, 7.31, 2.33], [1.53, 12.23, 3.82], [6.39, 2.98, 6.99], [13.87, 10.52, 1.86], [11.6, 3.55, 10.03], [1.57, 12.84, 13.71], [2.21, 10.15, 7.06], [9.94, 11.65, 4.89], [8.18, 3.8, 1.26], [5.06, 8.78, 12.19], [13.42, 4.58, 12.04], [4.69, 0.78, 12.77], [3.52, 7.27, 4.95], [13.4, 8.74, 5.01], [4.87, 5.0, 2.35], [10.5, 1.53, 8.79], [11.04, 10.02, 9.07], [4.56, 10.83, 11.23], [2.66, 1.27, 5.86], [9.4, 5.88, 1.01], [3.13, 5.48, 13.62], [10.36, 6.54, 4.29], [1.73, 7.02, 10.56], [6.14, 2.45, 4.76], [12.84, 13.87, 0.36], [9.58, 6.68, 9.26], [12.57, 0.3, 9.65], [0.07, 2.59, 3.37], [6.13, 4.33, 0.28], [11.06, 8.53, 0.2], [11.05, 8.02, 12.05], [1.98, 4.68, 10.09], [12.41, 11.17, 7.34], [6.69, 6.62, 7.16], [7.06, 0.32, 13.41], [4.21, 13.86, 9.13], [6.62, 11.8, 10.63], [8.94, 12.75, 6.66], [10.73, 2.18, 12.88], [7.51, 4.23, 10.75], [10.71, 0.76, 0.61], [7.14, 0.47, 1.6], [14.05, 7.02, 0.55], [8.68, 0.87, 10.04], [6.78, 8.36, 0.64], [7.03, 10.54, 8.64], [3.07, 1.38, 1.7], [2.16, 0.66, 8.42], [12.04, 3.99, 13.83], [3.18, 4.46, 8.12], [13.72, 9.99, 12.1], [0.06, 7.63, 8.95], [5.54, 11.27, 7.06], [4.81, 8.16, 3.17], [1.5, 0.14, 11.76], [8.71, 11.13, 13.34], [1.34, 7.82, 7.07], [2.41, 2.78, 3.46], [6.72, 13.2, 6.07], [10.82, 10.9, 0.17], [4.97, 1.5, 10.57], [1.38, 5.27, 1.06], [12.17, 5.29, 5.03], [13.74, 12.77, 5.42], [11.25, 1.01, 5.06], [8.83, 3.63, 6.98], [9.98, 11.91, 10.07], [1.47, 4.49, 6.43], [1.2, 8.72, 1.74], [1.26, 2.33, 12.45], [7.88, 8.46, 6.1], [5.34, 5.35, 10.74], [3.44, 13.45, 4.94], [7.2, 10.65, 0.95], [11.63, 13.04, 11.27], [9.7, 2.93, 4.99], [5.78, 7.55, 10.17]]}}, "density": {"method": "The volume that VASP's r²SCAN+rVV10 gave after the learned potential's quench.", "known_error": "It was about 4% under the measured density in 32 chalcogenide glasses and films.", "g_per_cm3": 4.82}, "thermal_conductivity": {"method": "Calculated by the harmonic theory of Allen and Feldman, in r²SCAN+rVV10 without spin, by our plane-wave PAW DFT code. That relaxed the cell's atoms again at its volume, to 0.003 eV/Å, and found its force constants by perturbation theory, at 420 eV and Γ. They were interpolated to 4×4×4 wavevectors. The long-ranged forces of the Born charges are left out in this cell, where the filled and empty levels at that k-point, which may be a defect's, lie within 0.5 eV, and the levels there are smeared by 0.05 eV. A mode's diffusivity sums its couplings to the others by the heat flux, and we gave that sum's delta function a Gaussian's standard deviation of 0.33 meV, which is four spacings of the lower half of the modes. The modes have Bose–Einstein statistics, and the structure is frozen at every temperature. Anharmonicity, the long free paths of sound waves, any electrons' heat and a film's interfaces are left out.", "known_error": "It usually reads low, and it failed its check on changes. For about 35 chalcogenide glasses and films at room temperature, it gave a median of about 0.75 of the measured value, and 0.6 to 1.15 for eight in ten. Most bulk selenides read about 0.7, as did Ge₂Sb₂Te₅, the best-measured film, while one laboratory's films and two Te-rich glasses mostly read high. It followed the changes among bulk Ge–Ga–Se glasses, but among like tellurides it did worse than assuming none. Other temperatures are unchecked, and many such glasses soften or crystallise below 600 K.", "at_300_k_w_per_m_k": 0.147, "along_x_y_and_z_at_300_k_w_per_m_k": [0.147, 0.147, 0.146], "by_temperature_w_per_m_k": {"100 K": 0.137, "150 K": 0.143, "200 K": 0.145, "250 K": 0.146, "300 K": 0.147, "400 K": 0.147, "500 K": 0.148, "600 K": 0.148}}, "run_times": ["r²SCAN+rVV10 relaxation, perturbation theory and Allen–Feldman sums in our DFT code (100 atoms): 4,003 s on 16 vCPUs (AMD EPYC)."]}